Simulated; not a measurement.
{"formula": "Na2TiF6", "space_group": "P321", "property": "surface energy and band edges", "of": {"face": "(1 1 -2 0)", "terminations": ["2 Na, with 2 F at 0.29 Å beneath it as cut", "Na, with Na2F4 at 0.54 Å beneath it as cut"]}, "method": {"name": "r²SCAN on a slab, with HSE06 for the band edges that are marked so", "program": "dft", "known_error": "In our tests on ten faces, ionisation energies were on average 0.4 eV off in HSE06 and 0.8 in r²SCAN, and up to 1.1 and 1.7 too low (MgO), and seven faces' affinities 0.3 and 0.4 eV off on average, and up to 0.9 and 1.2; the surface energy is untested."}, "notes": ["The band edges are the crystal's own, and leave out the face's states in the gap, which either side may hold.", "The cut breaks 14.9 Na–F (2.21 to 2.38 Å) bonds per nm², for the two new faces together.", "The slab's two sides differ, so its energy and stress are their means, and any pair of numbers is in the order of the terminations.", "The slab is bare and stoichiometric. A learned potential (PET-OMat) chose its cut and starting positions, from which r²SCAN relaxed it, with its middle held. A reconstruction may have been missed.", "The remaining notes are on the crystal's structure and ground state.", "The gap of a halide in r²SCAN is typically 25 to 35% too narrow, by our tests."], "structure": {"cell": {"a": 9.163, "c": 5.076}, "sites": [["Na", "3e", 0.3724, 0, 0], ["Na", "3f", 0.708, 0, 0.5], ["Ti", "1a", 0, 0, 0], ["Ti", "2d", "1/3", "2/3", 0.5001], ["F", "6g", 0.0837, 0.1933, 0.7898], ["F", "6g", 0.1407, 0.5904, 0.7108], ["F", "6g", 0.2252, 0.4728, 0.2897]], "relaxed_in": "r²SCAN", "starting_structure": "a calculated one from the Materials Project", "slab": {"atoms": 135, "thickness_A": 22.9, "surface_cell": {"a": 5.08, "b": 15.87, "gamma": 90.0}}}, "values": {"mean_surface_energy_J_per_m2": 0.33, "ionisation_energy_eV": [8.88, 8.5], "electron_affinity_eV": [3.35, 2.97], "ionisation_energy_hse06_eV": [10.03, 9.65], "electron_affinity_hse06_eV": [2.81, 2.44], "filled_surface_states_above_valence_top_eV": 0.17, "mean_tensile_surface_stress_averaged_over_directions_N_per_m": -0.2, "outer_atoms_move_out_from_slab_middle_A": [{"Na": -0.42}, {"Na": -0.17}]}, "ground_state": {"method": "r²SCAN", "program": "dft", "energy_above_hull_meV_per_atom": 0, "magnetic_order": "none"}, "run_times": {"this_property": ["The learned potential PET-OMat, first guess at the structure, which DFT may not use (27 atoms): 8 s on 4 vCPUs (Intel Xeon).", "The learned potential PET-OMat, screening and relaxations of candidate slabs, 5 runs: from 81 s (at most 128 atoms, 1 face) to 9.3 min (at most 200 atoms, 3 faces) on 16 vCPUs (AMD EPYC), summing to 24 min.", "r²SCAN single point, 14 runs: from 11 s (54 atoms, 12 k-points, cell with vacuum) to 10 min (135 atoms, 36 k-points, cell with vacuum) on 16 vCPUs, summing to 26 min.", "r²SCAN single point, 4 runs (27 atoms): from 20 s to 41 s (both of those: 48 k-points) on 4 vCPUs (Intel Xeon), summing to 1.8 min.", "r²SCAN relaxation in a fixed cell, 4 runs (8 k-points, cell with vacuum): from 30 s (81 atoms, 7 steps) to 71 s (54 atoms, 7 steps) on 16 vCPUs, summing to 3.6 min.", "r²SCAN single point with band energies, 2 runs (cell with vacuum): 42 s (81 atoms, 12 k-points, bands at 18 k-points) and 85 s (135 atoms, 8 k-points, bands at 22 k-points) on 16 vCPUs (AMD EPYC).", "r²SCAN single point with band energies, 2 runs (27 atoms, bands at 1 k-point): 12 s (16 k-points) and 20 s (36 k-points) on 4 vCPUs (Intel Xeon).", "HSE06 single point with band energies (27 atoms, 16 k-points, bands at 2 k-points): 22 s on 16 vCPUs (AMD EPYC).", "HSE06 single point, 2 runs (cell with vacuum): 83 s (54 atoms, 6 k-points) and 2.0 min (81 atoms, 3 k-points) on 16 vCPUs (Intel Xeon).", "Together these used 16 vCPU-hours.", "These runs were for 5 cuts of its faces together."]}}